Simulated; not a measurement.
{"formula": "Ag2ZnSiS4", "space_group": "Pmn2_1", "property": "dielectric response", "method": {"name": "r²SCAN perturbation theory, at 0 K", "program": "dft", "known_error": "In our tests against measurements, in r²SCAN, electronic permittivities over 5, in transition metals' compounds, were typically 16% too high (12 crystals), and static ones under 20 in those compounds were 13% off (10, mostly measured at room temperature)."}, "notes": ["The indices and the reflectance, at normal incidence, hold well below the gap and above the vibrations, and the polarisability is by Clausius and Mossotti's relation. A single permittivity is a mean over directions, and the single index and the reflectance follow from the mean electronic permittivity. The principal indices are listed lowest first, and the birefringence is their spread.", "Tensors have x along a and y in the plane of a and b, and a Born tensor is that of the atom at its site's listed position, with a row for each direction of the field. An element's sites are numbered in the structure's order.", "The listed frequencies are harmonic, at Γ and transverse, with each degenerate set given once. Stability away from Γ wasn't calculated.", "The static permittivity is for a cell that keeps its shape, so it leaves out any part from a piezoelectric strain.", "The remaining notes are on the crystal's structure and ground state.", "r²SCAN puts Cu's and Ag's filled d levels too high, so such a compound's gap is typically 0.6 to 1.1 eV too narrow, and can close."], "caution": "Some of these results are doubtful; see the notes after them.", "structure": {"cell": {"a": 7.321, "b": 7.045, "c": 6.444}, "sites": [["Ag", "4b", 0.2395, 0.1662, 0], ["Zn", "2a", 0, 0.3614, 0.4809], ["Si", "2a", 0, 0.6637, 0.9849], ["S", "2a", 0, 0.3909, 0.8452], ["S", "2a", 0, 0.6522, 0.3152], ["S", "4b", 0.2387, 0.8196, 0.8904]], "relaxed_in": "r²SCAN", "starting_structure": "a calculated one from the Open Quantum Materials Database"}, "values": {"static_permittivity": 8.48, "electronic_permittivity": 5.81, "ionic_permittivity": 2.67, "refractive_index": 2.41, "principal_refractive_indices": [2.349, 2.432, 2.45], "birefringence": 0.1, "reflectance_below_the_gap": 0.171, "electronic_polarisability_Å3_per_formula_unit": 24.4, "static_permittivity_tensor": [[8.81, 0, 0], [0, 7.92, 0], [0, 0, 8.71]], "electronic_permittivity_tensor": [[5.52, 0, 0], [0, 5.92, 0], [0, 0, 6.0]], "born_charges_e": [{"site": "Ag", "mean": 1.01, "tensor": [[0.86, -0.02, -0.01], [-0.02, 1.14, -0.05], [-0.02, 0, 1.04]]}, {"site": "Zn", "mean": 2.11, "tensor": [[2.29, 0, 0], [0, 1.78, 0.07], [0, -0.17, 2.26]]}, {"site": "Si", "mean": 2.92, "tensor": [[2.98, 0, 0], [0, 2.67, 0.04], [0, 0.07, 3.12]]}, {"site": "S1", "mean": -1.76, "tensor": [[-1.04, 0, 0], [0, -2.27, -0.69], [0, -0.64, -1.98]]}, {"site": "S2", "mean": -1.81, "tensor": [[-1.12, 0, 0], [0, -1.43, 0.39], [0, 0.36, -2.87]]}, {"site": "S3", "mean": -1.75, "tensor": [[-2.42, -0.31, 0.19], [-0.28, -1.51, 0.29], [0.26, 0.21, -1.31]]}], "infrared_active_frequencies_cm-1": [42, 46, 47, 52, 61, 65, 74, 96, 105, 108, 113, 153, 169, 173, 186, 199, 223, 229, 241, 246, 268, 271, 288, 292, 299, 305, 317, 318, 393, 395, 472, 494, 507, 509, 527], "permittivity_that_each_adds": [0.01, 0.0, 0.0, 0.0, 0.0, 0.0, 0.01, 0.0, 0.0, 0.01, 0.11, 0.65, 0.26, 0.35, 0.1, 0.0, 0.01, 0.01, 0.04, 0.0, 0.1, 0.04, 0.09, 0.01, 0.01, 0.02, 0.08, 0.01, 0.0, 0.0, 0.26, 0.22, 0.07, 0.06, 0.12], "other_optical_frequencies_cm-1": [35, 51, 66, 82, 169, 186, 235, 244, 290, 484], "highest_polar_longitudinal_frequency_cm-1": 549}, "ground_state": {"method": "r²SCAN", "program": "dft", "energy_above_hull_meV_per_atom": 14, "magnetic_order": "none"}, "notes_on_the_results": {"notes": ["The k-mesh may be coarse for the vibrations. It wasn't refined further, since a small error in their forces would change the static permittivity by under 4%.", "Of the 2.67 that the ions add to the mean permittivity, 0.65 comes from the vibration at 153 cm⁻¹ (kinetic energy 60% S, 24% Zn and 12% Ag), 0.35 from that at 173 cm⁻¹ (51% S, 23% Zn, 14% Si and 11% Ag) and 0.26 from that at 472 cm⁻¹ (63% Si and 37% S). The lowest vibration that adds 0.1 or more is at 113 cm⁻¹ (47% Ag, 35% Zn and 16% S), and adds 0.11. The polar vibrations' mean frequency, weighted by what each adds and taken over inverse squares, is 195 cm⁻¹. That leaves out those under 113 cm⁻¹, which together add only 0.04.", "The lowest optical vibration's kinetic energy is 90% Ag, and the highest one's 64% Si and 36% S.", "The remaining notes are on the crystal's structure and ground state.", "The crystal lies 14 meV per atom above another structure of this formula, one from the Materials Project in space group Pc."]}, "run_times": {"this_property": ["r²SCAN DFPT Γ-point phonons, permittivity and Born charges with their ground state (16 atoms, 48 k-points, 150-point k-mesh for the density and further k-points of its own for the field's response): 2.2 min on 16 vCPUs (AMD EPYC)."]}}